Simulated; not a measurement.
{"formula": "KCrCl2F", "space_group": "P4/mmm", "property": "relaxed structure and formation energy", "method": {"name": "r²SCAN+U (U = 1 eV on Cr)", "program": "dft", "known_error": "On oxides and halides with a U in our tests, it missed measured formation enthalpies by 0.03 eV per atom and volumes by 1% on average. Its competing phases and elements may have used any of our builds. Put on one zero, their energies agreed within 0.13 meV per atom in nine of ten, but about one magnetic run in fifty ended in another state."}, "notes": ["A learned potential took the relaxation's first steps, and DFT finished it. No distortion of lower symmetry was looked for, except any that an order of spins or orbitals brings, so the crystal may be unstable against one.", "The hull is built from a list of measured and predicted phases of these elements, in the same method. Most of those were relaxed by a learned potential and then loosely by DFT, which in a few left the potential's cell as it was.", "The energies of the metals with a U, and of O₂, F₂ and Cl₂, each have a shift that is fitted to measured formation enthalpies.", "In our tests on fluorides of Cr and Co, the method favoured the metal's higher valence by about 0.2 eV per metal atom, which bears on the energy above the hull.", "The formation energy is relative to bcc K, Cr's fitted energy, Cl₂'s fitted energy and F₂'s fitted energy.", "Our list of phases has no other structure of this formula, so none was compared.", "r²SCAN+U can choose the wrong magnetic order, or give one to a crystal that really has none."], "caution": "Some of these results are doubtful; see the notes after them.", "values": {"formation_energy_eV_per_atom": -2.125, "energy_above_hull_meV_per_atom": 6, "band_gap_eV": 0.0, "states_at_fermi_level_per_eV_per_atom": 0.04, "unenhanced_sommerfeld_coefficient_mJ_per_K2_per_mol_of_atoms": 0.1, "density_g_per_cm3": 2.87, "volume_Å3_per_atom": 20.98, "magnetic_order": "antiferromagnetic", "kind_of_order_is_decided_in_this_method": true, "net_moment_μB_per_formula_unit": 0.0, "dimensions_of_bonding": 3, "is_polar": false, "nearest_neighbours_Å": {"Cr–F": 1.96, "Cr–Cl": 2.58, "K–Cl": 3.25}, "neighbours": {"K": "8 Cl at 3.25 Å [KCl₈ cube]", "Cr": "2 F at 1.96 Å (180° apart) and 4 Cl at 2.58 Å [CrF₂Cl₄ octahedron]", "Cl": "2 Cr at 2.58 Å (180° apart) and 4 K at 3.25 Å", "F": "2 Cr at 1.96 Å (180° apart)"}, "shortest_distances_of_other_pairs_Å": {"K–K": 3.93, "Cr–Cr": 3.93}, "lowest_mixture_of_other_formulas": [{"formula": "KCrCl3", "space_group": "P2_1/c", "share_of_atoms": 0.667, "formation_energy_eV_per_atom": -1.737, "structure_is_from": "our own calculations"}, {"formula": "K2CrF5", "space_group": "Pnma", "share_of_atoms": 0.178, "formation_energy_eV_per_atom": -3.136, "structure_is_by_analogy": true}, {"formula": "KCrF4", "space_group": "Pnma", "share_of_atoms": 0.133, "formation_energy_eV_per_atom": -3.113, "structure_is_from": "the Materials Project"}, {"formula": "Cr", "share_of_atoms": 0.022}], "energy_above_that_mixture_meV_per_atom": 6}, "structure": {"cell": {"a": 5.168, "c": 3.927}, "sites": [["K", "1a", 0, 0, 0], ["Cr", "1d", 0.5, 0.5, 0.5], ["Cl", "2e", 0, 0.5, 0.5], ["F", "1c", 0.5, 0.5, 0]], "relaxed_in": "r²SCAN+U (U = 1 eV on Cr)", "before_relaxation": {"source": "a calculated one from the Alexandria database", "space_group": "P4/mmm", "cell": {"a": 5.237, "c": 4.026}, "sites": [["K", "1a", 0, 0, 0], ["Cr", "1d", 0.5, 0.5, 0.5], ["Cl", "2e", 0, 0.5, 0.5], ["F", "1c", 0.5, 0.5, 0]]}}, "notes_on_the_results": {"notes": ["The states at the Fermi level are averaged over about 0.1 eV. Its bands overlap so little that this average may be what gives it most of them, so they and the Sommerfeld coefficient are only rough.", "Through its 4 Cl and 2 F, Cr shares corners with 6 Cr (Cr–F/Cl–Cr 180°). That count leaves out K.", "The lowest calculated mixture of competing phases rests on the fitted energy of Cr, with which that metal's compounds are usually off by 0.1 eV for each of its atoms, and seldom by over 0.3. Alloys and other metal-rich compounds of Cr are left out in r²SCAN+U, and one of them might lower the mixture.", "The Cr ions lie on a symmetry axis and, by a rough count from the net moment, may have their d level partly filled, and no run started from a Jahn–Teller distortion that alternates from ion to ion. So r²SCAN+U could have missed a gap that needs such a distortion, or an order of the orbitals or charges.", "Occupations of the d shells' natural orbitals, out of 1 for each spin, with U = 1 eV on Cr: Cr, majority 0.99 × 3, 0.97, 0.20 and minority 0.12, 0.09, 0.05 × 2, 0.03.", "The electrons with a U may settle in several states, and this is the lowest that a search found in this cell.", "Any gap is under 0.05 eV, as the valence and conduction bands touch or nearly do. They are at most 0.01 eV apart.", "The crystal comes out as a metal with its U, which suits insulators: a U favours moments, and an order of charges or orbitals that would open a gap can be missed."]}, "run_times": {"relaxation_and_ground_state": ["The learned potential PET-OMat, first guess at the structure, which DFT may not use (5 atoms): 7 s on 4 vCPUs (Intel Xeon).", "r²SCAN+U single point, 15 runs (spin-polarised): from 7 s (5 atoms, 96 k-points) to 30 s (5 atoms, 800 k-points) on 4 vCPUs (Intel Xeon), summing to 3.1 min.", "r²SCAN+U search for the lowest filling of the orbitals, 2 runs (spin-polarised, light settings): 6 s (10 atoms, 18 k-points) and 7 s (5 atoms, 36 k-points) on 4 vCPUs (Intel Xeon).", "r²SCAN+U relaxation (5 atoms, 350 k-points, spin-polarised, 5 steps): 26 s on 4 vCPUs (Intel Xeon).", "r²SCAN+U relaxation (10 atoms, 400 k-points, spin-polarised, 4 steps): 24 s on 16 vCPUs (Intel Xeon).", "r²SCAN+U single point with band energies, 3 runs (10 atoms, 400 k-points, spin-polarised): from 12 s (bands at 7 k-points) to 26 s (bands at 333 k-points) on 16 vCPUs, summing to 54 s.", "Together these used 36 vCPU-minutes."]}}